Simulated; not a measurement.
{"material": "amorphous SiO₂/largely crystalline HfO₂ with an oxide layer of 50% Ga and 50% Po", "family": "dipole layers between amorphous silica and largely crystalline hafnia", "design": {"dopant": "Ga", "codopant": "Po", "share": 50}, "added_cations_1e14_per_cm2": {"Ga": 3.63, "Po": 3.63}, "method": "Learned potentials made this structure. NEP89 quenched the two films, and PET-MAD relaxed them, and then, with every mass set to 25 u, melted the middle of the stack at 5000 K, held it at 3200 K for 4.5 ps, cooled it to 1400 K in 9 ps and then to 100 K, and relaxed it. r²SCAN at 500 eV (PAW, Γ point, dipole correction) then relaxed it for up to 12 steps, towards 0.12 eV/Å. Atoms tagged 0 stayed where the potentials put them, and those tagged 2 moved as one body. The undoped stacks' and crystalline oxides' values were calculated beforehand in the DFT code, with the same PAW files. A threshold shift is the vacuum step of a blank, which is the same stack with a layer of HfO₂, less this stack's.", "check_against_measurements": "This method missed its check: for six elements, differences between mean shifts were 0.32 V off, where 0.25 was allowed and predicting no change gives 0.44. That supports a large change's direction, and not its size. The other quantities are unchecked. No measured shift was compared for Ga. No measured shift was compared for Po.", "limits": "There is no silicon channel, gate metal or fixed charge, and the layer was put at the interface by hand. The potentials have no explicit long-range electrostatics. PET-MAD's energies favour large dipoles more than r²SCAN's do, so it probably exaggerates differences between layers. The slab's free faces can set its gap. The melt's height is fixed by an assumed volume for each oxide, which the added thickness mostly repeats.", "note": "This is one small glass. Its step scatters from glass to glass by 0.6 to 1.2 V, depending on the layer, so only the mean of many is a prediction. A state's shares are as the DFT code divides it among the atoms, and another division would give other shares.", "zero_of_the_shifts": "The blank only adds HfO₂ to HfO₂, which should shift nothing, yet its vacuum step lies 0.26 ± 0.05 V from that of the stack with no layer, for an unknown cause. So the zero of these shifts is unsure by about that much, and those from the blank were mostly more negative than the measured ones.", "threshold_shift_of_all_cells_V": {"mean": -0.516, "standard_error": 0.066, "cells": 127, "mean_from_the_stack_with_no_layer": -0.252}, "r2SCAN": {"vacuum_step_hafnia_less_silica_eV": -0.581, "slab_gap_eV": 2.577, "highest_filled_state_shares": {"O": 0.95, "Si": 0.0, "Hf": 0.05, "Ga": 0.0, "Po": 0.0}, "lowest_empty_state_shares": {"O": 0.47, "Si": 0.01, "Hf": 0.02, "Ga": 0.0, "Po": 0.49}, "threshold_shift_V": -1.804, "largest_force_left_eV_per_angstrom": 0.077, "dopants": {"Ga": {"effective_coordination_number": 4.5, "oxygen_bond_angstrom": 1.896, "share_of_its_oxygens_on_Si": 0.17, "share_of_its_oxygens_on_Hf": 0.56}, "Po": {"effective_coordination_number": 3.53, "oxygen_bond_angstrom": 2.077, "share_of_its_oxygens_on_Si": 0.25, "share_of_its_oxygens_on_Hf": 0.33}}, "Si_O_Si_bridges": 43, "oxygens_on_one_Si": 10, "O_O_bonds": 0}, "structure_from_the_learned_potentials": {"cell_angstrom": [10.5, 10.5, 29.0], "elements": "O Si Si Si O O O Si O O O Si Si O Si O Si Si Si O Si O O Si O O O Si Si O O O O O Si O O Si O O Si O O O O Si O O Si O O O O Si O Si O O O Si Si O O Si O O O O O O O O Hf O O Hf O O O O Hf O O Hf Hf O Hf O O O Hf O Hf O O O O O Hf O Hf O O O Hf O O Hf O O Hf Hf O O Hf O O O O Hf Hf O O O O Hf O Hf O O Hf O O O Hf O O O Hf O Hf O O Hf O O O O Ga O O O O Ga O Ga Po Ga O Po O O O Po O Po", "tags": "1110001111100100011011100101100111000101100000110010101100000111001000012121221112122112221111122121211122121111212222112211112222121122222211211111111111111111111111", "positions_angstrom": [[4.755, 2.776, 11.593], [3.367, 3.582, 11.156], [6.391, 7.32, 9.146], [1.159, 3.825, 5.968], [6.919, 7.622, 5.984], [6.469, 1.469, 6.206], [10.35, 4.051, 9.863], [0.282, 2.804, 10.833], [7.022, 4.395, 11.942], [7.858, 9.881, 11.08], [5.38, 8.276, 9.945], [8.874, 3.632, 6.294], [10.361, 4.846, 8.469], [4.873, 0.074, 14.912], [3.841, 4.795, 5.772], [1.033, 4.197, 7.555], [7.846, 0.888, 6.883], [7.251, 0.574, 10.047], [4.579, 9.665, 9.959], [4.77, 3.497, 5.373], [6.697, 5.992, 11.767], [10.273, 1.342, 10.19], [4.681, 10.277, 17.965], [8.081, 8.376, 6.868], [1.217, 0.791, 8.205], [5.323, 6.135, 12.665], [1.856, 8.238, 7.386], [5.176, 4.09, 15.974], [0.526, 0.032, 9.465], [8.982, 2.022, 6.587], [10.392, 9.069, 8.838], [6.722, 6.117, 10.152], [3.121, 4.711, 12.294], [3.3, 6.675, 14.214], [2.26, 1.358, 7.102], [3.602, 4.779, 7.371], [3.718, 9.927, 8.596], [8.024, 8.857, 12.414], [2.317, 4.683, 5.18], [7.311, 2.083, 10.674], [6.431, 2.875, 11.784], [7.567, 8.204, 8.427], [1.594, 2.268, 5.954], [10.159, 4.002, 5.342], [4.715, 6.122, 5.451], [6.066, 3.047, 6.256], [1.962, 2.802, 10.914], [5.652, 0.349, 9.973], [0.318, 7.854, 7.862], [0.245, 6.421, 8.635], [1.416, 10.011, 10.708], [8.157, 9.908, 6.327], [4.775, 7.055, 18.219], [4.162, 3.597, 8.314], [10.123, 3.108, 12.269], [4.003, 5.475, 13.43], [7.372, 3.883, 5.732], [3.384, 2.216, 7.915], [7.768, 0.681, 8.468], [3.17, 9.232, 7.219], [5.41, 7.195, 6.46], [3.895, 4.191, 9.767], [0.135, 6.04, 13.711], [2.334, 9.919, 12.035], [5.585, 6.609, 7.976], [2.811, 0.039, 6.326], [3.799, 9.591, 11.38], [9.612, 7.793, 6.741], [8.996, 4.578, 7.616], [4.389, 8.449, 6.528], [5.712, 3.369, 7.828], [4.32, 4.314, 14.563], [4.27, 0.022, 23.391], [4.343, 5.139, 19.817], [5.742, 0.024, 22.006], [3.435, 0.051, 19.712], [2.977, 8.78, 23.764], [8.262, 7.022, 21.812], [1.821, 8.804, 13.081], [7.344, 6.873, 18.057], [0.628, 1.609, 18.545], [8.266, 3.523, 21.813], [2.129, 0.021, 18.025], [4.27, 3.523, 23.394], [6.854, 5.276, 22.298], [2.79, 1.46, 15.645], [0.615, 5.41, 18.537], [5.737, 7.024, 22.004], [0.171, 1.772, 23.814], [0.17, 8.774, 23.817], [8.253, 5.49, 16.381], [9.513, 5.036, 19.73], [5.827, 5.311, 18.412], [7.136, 1.831, 20.18], [10.17, 10.202, 18.989], [3.017, 0.024, 21.806], [5.418, 8.772, 23.82], [1.954, 8.763, 20.044], [9.522, 3.523, 23.395], [7.512, 10.025, 17.861], [1.604, 5.277, 22.292], [3.188, 8.803, 15.901], [0.091, 1.362, 16.691], [9.514, 8.885, 13.081], [1.607, 1.775, 22.291], [0.486, 7.026, 22.002], [6.997, 5.277, 20.19], [6.857, 1.773, 22.3], [8.765, 1.24, 14.736], [1.821, 1.644, 20.209], [5.915, 8.734, 18.424], [8.422, 6.813, 19.76], [5.742, 3.524, 22.007], [1.876, 5.382, 20.219], [1.606, 8.776, 22.29], [0.491, 0.025, 22.001], [0.169, 5.274, 23.817], [5.415, 5.274, 23.82], [10.063, 7.403, 18.844], [3.177, 3.48, 19.685], [9.52, 7.024, 23.394], [8.268, 0.017, 21.814], [4.546, 8.81, 20.007], [10.112, 5.263, 16.855], [7.659, 7.256, 12.153], [8.291, 0.264, 19.591], [3.015, 3.526, 21.81], [9.525, 0.021, 23.393], [8.228, 5.276, 23.768], [8.231, 1.776, 23.769], [0.856, 8.746, 18.085], [2.975, 5.279, 23.763], [0.76, 3.265, 14.728], [1.541, 3.515, 18.391], [6.856, 8.774, 22.297], [3.01, 7.033, 21.808], [0.49, 3.526, 22.002], [2.978, 1.776, 23.763], [4.267, 7.025, 23.392], [5.419, 1.773, 23.82], [3.291, 7.052, 19.697], [4.454, 4.035, 17.426], [8.228, 8.773, 23.77], [0.373, 7.89, 14.185], [5.933, 2.68, 15.643], [8.555, 7.314, 15.42], [4.263, 1.87, 19.655], [6.552, 2.104, 13.185], [8.204, 3.537, 19.712], [1.976, 6.963, 18.114], [8.456, 4.212, 14.71], [6.134, 5.384, 16.136], [2.538, 0.801, 12.89], [3.474, 0.004, 16.602], [9.384, 2.113, 19.287], [7.545, 2.579, 14.665], [7.942, 9.263, 15.632], [10.139, 4.309, 13.719], [7.564, 4.169, 17.942], [4.108, 1.723, 14.054], [0.362, 8.711, 16.065], [7.316, 8.757, 20.089], [6.055, 8.507, 16.146], [4.6, 8.418, 14.551], [7.023, 9.286, 13.648], [0.379, 1.321, 14.758]]}, "structure_after_r2SCAN": {"cell_angstrom": [10.5, 10.5, 29.0], "elements": "O Si Si Si O O O Si O O O Si Si O Si O Si Si Si O Si O O Si O O O Si Si O O O O O Si O O Si O O Si O O O O Si O O Si O O O O Si O Si O O O Si Si O O Si O O O O O O O O Hf O O Hf O O O O Hf O O Hf Hf O Hf O O O Hf O Hf O O O O O Hf O Hf O O O Hf O O Hf O O Hf Hf O O Hf O O O O Hf Hf O O O O Hf O Hf O O Hf O O O Hf O O O Hf O Hf O O Hf O O O O Ga O O O O Ga O Ga Po Ga O Po O O O Po O Po", "tags": "1110001111100100011011100101100111000101100000110010101100000111001000012121221112122112221111122121211122121111212222112211112222121122222211211111111111111111111111", "positions_angstrom": [[4.83, 2.844, 11.508], [3.401, 3.613, 11.128], [6.404, 7.312, 9.132], [1.159, 3.825, 5.968], [6.919, 7.622, 5.984], [6.469, 1.469, 6.206], [10.383, 4.04, 9.859], [0.33, 2.775, 10.796], [7.136, 4.405, 11.892], [7.909, 9.89, 10.972], [5.419, 8.276, 9.94], [8.874, 3.632, 6.294], [10.361, 4.846, 8.469], [5.029, 0.074, 14.703], [3.841, 4.795, 5.772], [1.033, 4.197, 7.555], [7.846, 0.888, 6.883], [7.255, 0.587, 10.017], [4.601, 9.654, 9.943], [4.77, 3.497, 5.373], [6.782, 5.99, 11.712], [10.305, 1.322, 10.18], [5.003, 10.342, 17.725], [8.081, 8.376, 6.868], [1.217, 0.791, 8.205], [5.409, 6.117, 12.605], [1.856, 8.238, 7.386], [5.346, 4.041, 15.848], [0.542, 0.014, 9.456], [8.982, 2.022, 6.587], [10.392, 9.069, 8.838], [6.754, 6.09, 10.101], [3.172, 4.724, 12.28], [3.474, 6.636, 14.248], [2.26, 1.358, 7.102], [3.602, 4.779, 7.371], [3.718, 9.927, 8.596], [8.079, 8.875, 12.292], [2.317, 4.683, 5.18], [7.352, 2.111, 10.588], [6.505, 2.912, 11.704], [7.567, 8.204, 8.427], [1.594, 2.268, 5.954], [10.159, 4.002, 5.342], [4.715, 6.122, 5.451], [6.066, 3.047, 6.256], [2.011, 2.798, 10.902], [5.651, 0.361, 9.993], [0.318, 7.854, 7.862], [0.245, 6.421, 8.635], [1.451, 9.987, 10.676], [8.157, 9.908, 6.327], [5.047, 7.074, 17.967], [4.162, 3.597, 8.314], [10.17, 3.014, 12.237], [4.108, 5.454, 13.396], [7.372, 3.883, 5.732], [3.384, 2.216, 7.915], [7.768, 0.681, 8.468], [3.17, 9.232, 7.219], [5.41, 7.195, 6.46], [3.876, 4.244, 9.738], [0.252, 6.002, 13.457], [2.369, 9.863, 11.999], [5.585, 6.609, 7.976], [2.811, 0.039, 6.326], [3.834, 9.537, 11.36], [9.612, 7.793, 6.741], [8.996, 4.578, 7.616], [4.389, 8.449, 6.528], [5.712, 3.369, 7.828], [4.464, 4.236, 14.449], [4.584, 0.068, 23.099], [4.635, 5.191, 19.616], [6.056, 0.07, 21.714], [3.739, 0.119, 19.462], [3.291, 8.826, 23.471], [8.576, 7.068, 21.519], [1.859, 8.732, 13.014], [7.626, 6.889, 17.771], [0.921, 1.668, 18.264], [8.579, 3.569, 21.52], [2.412, 0.085, 17.794], [4.584, 3.569, 23.101], [7.168, 5.322, 22.005], [3.052, 1.578, 15.533], [0.895, 5.455, 18.216], [6.051, 7.07, 21.711], [0.485, 1.818, 23.522], [0.484, 8.82, 23.524], [8.464, 5.519, 16.18], [9.795, 5.072, 19.4], [6.087, 5.343, 18.21], [7.443, 1.863, 19.873], [10.462, 10.246, 18.756], [3.33, 0.07, 21.513], [5.732, 8.818, 23.527], [2.239, 8.799, 19.756], [9.836, 3.569, 23.102], [7.805, 10.01, 17.546], [1.917, 5.323, 22.0], [3.362, 8.873, 15.804], [0.286, 1.256, 16.448], [9.575, 8.937, 12.931], [1.921, 1.821, 21.998], [0.8, 7.072, 21.709], [7.301, 5.334, 19.906], [7.171, 1.819, 22.007], [8.865, 1.222, 14.586], [2.128, 1.71, 19.906], [6.177, 8.754, 18.184], [8.727, 6.857, 19.481], [6.056, 3.57, 21.714], [2.154, 5.423, 19.897], [1.92, 8.822, 21.997], [0.805, 0.071, 21.708], [0.482, 5.32, 23.524], [5.729, 5.32, 23.527], [10.352, 7.445, 18.564], [3.468, 3.529, 19.37], [9.834, 7.07, 23.101], [8.582, 0.063, 21.521], [4.829, 8.845, 19.744], [10.351, 5.339, 16.531], [7.738, 7.266, 12.05], [8.593, 0.294, 19.321], [3.328, 3.572, 21.517], [9.838, 0.067, 23.1], [8.542, 5.322, 23.475], [8.545, 1.822, 23.476], [1.142, 8.798, 17.831], [3.288, 5.325, 23.47], [0.919, 3.233, 14.585], [1.794, 3.558, 18.07], [7.169, 8.82, 22.004], [3.324, 7.079, 21.515], [0.803, 3.572, 21.709], [3.292, 1.822, 23.47], [4.581, 7.071, 23.1], [5.732, 1.819, 23.527], [3.551, 7.088, 19.422], [4.642, 4.024, 17.304], [8.542, 8.819, 23.477], [0.341, 7.83, 14.059], [6.082, 2.625, 15.54], [8.778, 7.342, 15.127], [4.567, 1.927, 19.398], [6.627, 2.113, 13.082], [8.503, 3.561, 19.441], [2.252, 7.006, 17.814], [8.593, 4.188, 14.549], [6.306, 5.342, 15.936], [2.605, 0.742, 12.847], [3.753, 0.094, 16.418], [9.684, 2.152, 19.003], [7.661, 2.576, 14.542], [8.121, 9.291, 15.436], [10.276, 4.29, 13.619], [7.82, 4.175, 17.685], [4.224, 1.707, 13.899], [0.475, 8.77, 15.861], [7.617, 8.798, 19.793], [6.245, 8.494, 15.944], [4.721, 8.407, 14.456], [7.084, 9.312, 13.499], [0.442, 1.318, 14.521]]}, "run_times": ["melt and quench of 2 cells with the learned potential PET-MAD, 64 runs (166 atoms): 2,006 to 6,921 s each on 4 vCPUs (AMD EPYC, Intel Xeon).", "r²SCAN relaxation, 128 runs (166 atoms): 451 to 1,874 s each on 16 vCPUs (AMD EPYC, Intel Xeon).", "HSE06 single point, 4 runs (166 atoms): 658 to 1,834 s each on 16 vCPUs (AMD EPYC, Intel Xeon)."]}